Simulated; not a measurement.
{"formula": "MnTe", "space_group": "P6_3/mmc", "property": "lattice thermal conductivity", "of": {"temperature_K": 600}, "method": {"name": "the phonons' Boltzmann equation with three-phonon, four-phonon and isotope scattering but none by spins, and wave-like tunnelling between branches, on forces from r²SCAN+rVV10", "program": "The DFT code, phono3py 4.13 and FourPhonon 1.3, with our own scripts for the force constants", "known_error": "In our tests near 300 K, some in PBEsol, crystals that were too anharmonic for this method or had imaginary modes came out at 0.3 to 4 times the measured value."}, "notes": ["The forces are those of the antiferromagnetic state that was calculated, at 0 K. Heat that the spins carry is left out, and so is their scattering of phonons. That scattering would lower the lattice's part, above all where the spins are disordered. In our test at 300 K, MnF₂, MnO and MnTe, and NiO and Fe₂O₃ with a U, came out at 0.7 to 1.4 times their measured conductivities, but Cr₂O₃ at 3.4 times.", "Wavevectors q are in the reciprocal axes of the conventional cell.", "The values leave out spin–orbit coupling.", "The remaining notes are on the crystal's structure and ground state.", "A real form can lie above another if it is made at high pressure or temperature. DFT can also misrank two forms, as r²SCAN puts rutile above anatase, and hcp Co above bcc.", "Without a U, the gap in r²SCAN+rVV10 of a compound with moments on an open d shell can be several times too narrow.", "With spin–orbit coupling a gap in r²SCAN+rVV10 is usually too narrow, so it needn't be nearer the real one than the gap without.", "r²SCAN+rVV10 can choose the wrong magnetic order, or give one to a crystal that really has none."], "caution": "Some of these results are doubtful; see the notes after them.", "structure": {"cell": {"a": 4.108, "c": 6.576}, "sites": [["Mn", "2a", 0, 0, 0], ["Te", "2c", "1/3", "2/3", 0.25]], "relaxed_in": "r²SCAN+rVV10", "starting_structure": "a measured one from the Crystallography Open Database"}, "values": {"conductivity_W_per_m_K": null}, "ground_state": {"method": "r²SCAN+rVV10", "program": "dft", "energy_above_hull_meV_per_atom": 12, "magnetic_order": "antiferromagnetic"}, "notes_on_the_results": {"notes": ["The conductivity isn't settled, since in displacements as large as thermal motion's at 600 K the cubic forces are 32.7% of the harmonic ones, and we trust force constants of the lattice at rest only up to 30%. The fitted force constants give no imaginary phonon.", "Its phonons' widths are on average 10.0% of their frequencies, where we trust this perturbation theory only up to 8%. Without four-phonon scattering, whose calculated rates are unsure once they are so high, the mean width would be 6.5%. The solution itself came to 1.07 W/(m K), as a mean over directions. That and the figures below may be far off, and count as no values. In our tests, crystals that were too anharmonic mostly came out at 0.4 to 0.9 times their measured conductivities, but CuI at 4 times. The force constants were fitted to the forces in 84 randomly displaced supercells, with Born charges found by perturbation theory with PBEsol+U, on the crystal as relaxed in that, with a U of 3.9 eV on Mn.", "By direction, the solution came to 0.93 W/(m K) in the plane of a and b, and 1.35 along c.", "The heat capacity is 1.71 MJ/(m³ K). In displacements as large as classical thermal motion's, the cubic forces are 33% of the harmonic ones. The strongest bonds set that figure, which says little of a loosely held atom. Over all the modes, most of which carry little heat, the phonons' widths are on average 10.0% of their frequencies, and would be 6.5% without four-phonon scattering. Four-phonon collisions make 22% of the scattering of those that carry the heat.", "Half of the heat is carried by phonons below 59 cm⁻¹, and nine tenths below 118, in a spectrum that reaches 186. Half is carried by free paths of over 3.1 nm, in modes that hold 3.6% of the heat capacity. Half is carried by phonons that are faster than 1.9 km/s, and half by those that live longer than 1.5 ps. These medians follow whichever modes still carry the heat, so more scattering can raise them.", "By frequency, in steps of 20 cm⁻¹ from zero, the shares of the heat are 17, 16, 18, 17, 14, 9 and 6%, with 4% above 140. By branch, counted from the lowest at each wavevector, the first 6 carry 18, 18, 30, 7, 10 and 5%, and the other 6 together 12%.", "These are the 8 modes with the largest shares of the heat on this mesh of 3,971 wavevectors, each with its number of equivalent wavevectors, its frequency, speed and lifetime, and their joint share: branch 3 at q = (0, 0, 1/11), ×2, 18 cm⁻¹, 3.9 km/s, 70 ps, 5.0%; branch 2 at q = (1/19, 0, 1/11), ×12, 14 cm⁻¹, 2.0 km/s, 40 ps, 3.9%; branch 3 at q = (1/19, 0, 0), ×6, 19 cm⁻¹, 3.8 km/s, 20 ps, 3.7%; branch 3 at q = (1/19, 0, 1/11), ×12, 26 cm⁻¹, 3.8 km/s, 5.5 ps, 1.8%; branch 1 at q = (1/19, 0, 0), ×6, 10 cm⁻¹, 1.9 km/s, 25 ps, 1.3%; branch 3 at q = (1/19, 1/19, 0), ×6, 32 cm⁻¹, 3.6 km/s, 7.6 ps, 1.0%; branch 3 at q = (0, 0, 2/11), ×2, 36 cm⁻¹, 3.8 km/s, 20 ps, 1.0%; branch 3 at q = (1/19, 0, 2/11), ×12, 40 cm⁻¹, 3.7 km/s, 3.7 ps, 0.9%. The modes nearest Γ also stand for the longer waves that the mesh misses, so their shares, and those of the lowest frequencies, depend on the mesh. The four-phonon rates are sampled at random, so the lifetime and share of a mode that is scattered mostly that way can be far off.", "It would be 29% higher without four-phonon scattering, the same with one isotope of each element, and 2% higher by relaxation times. Tunnelling between modes gives 18% of it, or 0.20 W/(m K), which is left out of the shares of the heat above. Our own correction for the longest sound waves, which phono3py's mesh samples poorly, gives 6% of the conductivity. In grains of 100 nm, whose walls scatter every phonon, it is 0.96 W/(m K), or 90% as much. Of the heat in those grains, tunnelling aside, half is carried below 66 cm⁻¹ and nine tenths below 123, and the lowest three branches carry 62%. With the bulk crystal's tunnelling, the conductivity within such a grain is 0.85 W/(m K) along a, 0.85 along b and 1.17 along c. Tunnelling isn't calculated again for the mean values without four-phonon scattering, with one isotope of each element and in grains, but is held at 0.20 W/(m K).", "By the fitted force constants, the lowest optical mode at Γ is 97 cm⁻¹, moving the atoms mostly perpendicular to c, with 100% of its kinetic energy on Mn; and the lowest mode of the waves that double the cell, at A, is 52 cm⁻¹, moving the atoms mostly perpendicular to c, with 63% of its kinetic energy on Te and 37% on Mn.", "At 600 K its phonons are strongly damped. Heat then also shifts their frequencies, which is left out, and can change the value by a third or more.", "A separate calculation of its harmonic spectrum, by frozen waves, found no imaginary mode at its own wavevectors.", "The remaining notes are on the crystal's structure and ground state.", "The crystal lies 12 meV per atom above another structure of this formula, one from our own calculations in space group P4/nmm."]}, "run_times": {"this_property": ["Drawing of randomly displaced supercells: 1 s on 4 vCPUs (AMD EPYC).", "r²SCAN+rVV10 single point, 88 runs (spin-polarised): from 9 s (16 atoms, 18 k-points) to 2.0 min (32 atoms, 3×3×3 k-mesh) on 16 vCPUs, summing to 28 min.", "PBEsol+U single point, 3 runs (4 atoms, spin-polarised): from 5 s (144 k-points) to 9 s (486 k-points) on 4 vCPUs (AMD EPYC), summing to 22 s.", "PBEsol+U relaxation (4 atoms, 245 k-points, spin-polarised, 5 steps): 11 s on 4 vCPUs (AMD EPYC).", "PBEsol+U single point with band energies, 4 runs (4 atoms, 486 k-points, spin-polarised): from 10 s (bands at 6 k-points) to 18 s (bands at 174 k-points) on 4 vCPUs (AMD EPYC), summing to 52 s.", "PBEsol+U DFPT permittivity and Born charges with their ground state (4 atoms, 196 k-points, 600-point k-mesh for the field's response in a reduced basis, 1,568-point k-mesh for the sum of the electric susceptibility, spin-polarised): 4.6 min on 4 vCPUs (AMD EPYC).", "phono3py and FourPhonon, phonon Boltzmann transport with three-phonon scattering and randomly sampled four-phonon processes, after a fit of force constants to given forces (4 atoms, 3,971 three-phonon q-points): 4.5 min on 16 vCPUs (AMD EPYC).", "Together these used 9.2 vCPU-hours."]}}